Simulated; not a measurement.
{"formula": "LiCoO2", "space_group": "R-3m", "property": "the electronic and static permittivities, Born charges and optical vibrations at Γ", "method": {"name": "the dielectric response, starting from the crystal as relaxed in B3LYP", "program": "our DFT code", "run_in": "B3LYP", "as_run": ["Our DFT code calculated the response to a field and the vibrations at Γ by perturbation theory in B3LYP, for the relaxed crystal."], "by_quantity": ["birefringence: B3LYP, of the electrons alone, at long wavelengths; in size", "refractive index: B3LYP, of the electrons alone, at long wavelengths"], "in_general": "Perturbation theory gives the electronic permittivity and, except in most magnets, the Born charges. Where it can't take the ground state's functional, another stands in. Harmonic vibrations give the ions' part. Against measurements, r²SCAN's electronic permittivity was typically 5% off (HSE06's 2%), at worst 31% high or 66% low, and the top frequency 3%. Across 120 crystals, r²SCAN's static permittivity was typically 4% off below 20, and 21% above. Our DFT code gives the electrons' response and force constants. A repeat uses VASP. Our own scripts take slopes where runs give only forces or Berry phases, impose symmetry and sum rules, find the modes, and apply Gonze and Lee's formulas."}, "notes": ["Our DFT code calculated the response to a field and the vibrations at Γ by perturbation theory in B3LYP, for the relaxed crystal."], "values": {"electronic_permittivity": 5.03, "static_permittivity": 15.1, "refractive_index": 2.242, "birefringence": 0.545, "lowest_optical_vibration_at_Γ_in_cm⁻¹": 198, "highest_vibration_at_Γ_without_the_longitudinal_shift_in_cm⁻¹": 612, "highest_vibration_at_Γ_with_the_longitudinal_shift_in_cm⁻¹": 709}, "structure": {"cell": {"a": 2.828, "c": 14.112}, "sites": [["Li", "3a", 0, 0, 0], ["Co", "3b", 0, 0, 0.5], ["O", "6c", 0, 0, 0.239]], "relaxed_in": "B3LYP", "starting_structure": "a measured one from the Crystallography Open Database"}, "notes_on_the_results": {"notes": ["Electronic permittivity ε∞, with the ions held: 5.80 in the plane of a and b and 3.48 along c, with a mean of 5.03. Well below the gap and above the vibrations, the mean gives a refractive index of 2.242, and the birefringence is 0.545, with the lower index for a field along c.", "Born charges in e, as means over directions: Li +1.33 (principal values +1.15, +1.15 and +1.67), Co +2.43 (principal values +1.06, +3.12 and +3.12), O −1.88 (principal values −2.14, −2.14 and −1.37).", "Static permittivity, with the ions free and the cell held: 17.6 in the plane of a and b and 9.96 along c, with a mean of 15.1. Of the 10.0 that the ions add to the mean, 5.40 comes from the vibration at 198 cm⁻¹ (kinetic energy 93% Li), 2.48 from that at 540 cm⁻¹ (65% O and 35% Co) and 2.06 from that at 377 cm⁻¹ (86% Li and 14% O). The polar vibrations' mean frequency, weighted by what each adds and taken over inverse squares, is 249 cm⁻¹.", "Optical vibrations at Γ, without the longitudinal shift, in cm⁻¹: 198* (×2), 377*, 497 (×2), 540* (×2), 610*, 612. Those marked * are infrared-active. The lowest one's kinetic energy is 93% Li, and the highest one's 100% O. With the field that a long polar wave brings, the highest frequency in any direction is 709 cm⁻¹, and that vibration's kinetic energy is 67% O and 28% Co."]}, "run_times": {"this_calculation": ["Our DFT code, B3LYP DFPT Γ-point phonons with their ground state (4 atoms, 500 k-points): 68 s on 16 vCPUs (Intel Xeon).", "Our DFT code, B3LYP single point (4 atoms, 196 k-points): 7 s on 16 vCPUs (AMD EPYC).", "Our DFT code, B3LYP DFPT permittivity and Born charges with their ground state (4 atoms, 196 k-points): 28 s on 16 vCPUs (AMD EPYC).", "Together these used 27 vCPU-minutes."]}}